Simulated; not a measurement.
{"formula": "Cs2RbGe2Br7", "space_group": "C2/m", "property": "refractive index and optical absorption", "method": {"name": "r²SCAN+rVV10 by independent particles, moved to HSE06's gap, without excitons, local fields, phonons or spin–orbit coupling", "program": "dft", "known_error": "In our tests on 54 crystals with direct gaps over 1.2 eV, it missed the refractive index measured below the gap by 3% on average, while Abbe numbers were about a quarter too high, and absorption near the edge was often only half the measured."}, "notes": ["The onsets share the error of HSE06's gap. In our tests on 31 oxides and halides of Zn, Cd, Ga, In, Ge, Sn or Sb, HSE06's gap was nearly always narrower than the measured one, by 0.55 eV on average.", "Coordinates of k are in the reciprocal axes of the conventional cell.", "The remaining notes are on the crystal's structure and ground state.", "The gap of a halide in r²SCAN+rVV10 is typically 25 to 35% too narrow, by our tests."], "caution": "Some of these results are doubtful; see the notes after them.", "structure": {"cell": {"a": 7.816, "b": 7.761, "c": 14.751, "beta": 104.49}, "sites": [["Cs", "4i", 0.179, 0, 0.3608], ["Rb", "2a", 0, 0, 0], ["Ge", "4i", 0.388, 0, 0.8049], ["Br", "2b", 0, 0.5, 0], ["Br", "4i", 0.3012, 0, 0.611], ["Br", "8j", 0.1673, 0.2425, 0.8144]], "relaxed_in": "r²SCAN+rVV10", "starting_structure": "a calculated one from the Alexandria database"}, "values": {"refractive_index_at_long_wavelengths": 2.19, "electronic_permittivity": 4.78, "refractive_index_at_589_nm": 2.41, "refractive_index_at_589_nm_by_polarisation": {"perpendicular to the ab plane": 2.28, "along a": 2.46, "along b": 2.5}, "birefringence_at_long_wavelengths": 0.129, "birefringence_at_589_nm": 0.219, "abbe_number": null, "onset_of_direct_absorption_at_1_per_μm_eV": 1.77, "onset_above_band_gap_eV": 0.01, "onset_of_direct_absorption_at_10_per_μm_eV": 2.49, "direct_absorption_at_589_nm_per_μm": 5.7, "efficiency_of_an_ideal_solar_cell_0.5_μm_thick_by_direct_absorption_percent": 27.4}, "ground_state": {"method": "r²SCAN+rVV10", "program": "dft", "energy_above_hull_meV_per_atom": 22, "magnetic_order": "none"}, "notes_on_the_results": {"notes": ["Every transition is moved up by 0.36 eV, which makes the least direct gap 1.76 eV, as in HSE06. That is also its band gap.", "The transition across r²SCAN+rVV10's least direct gap, at the zone-boundary point k = (0, 1, 0), is allowed: its Kane energy 2|p|²/m is 3.47 eV, as a mean over polarisations. Another strong transition lies only 0.08 eV higher, and isn't counted.", "Some polarisation reaches 1 per μm at 1.76 eV, and at 2.54 eV all of them do, a spread of 0.78 eV. The first polarisation lies along a and the last perpendicular to the ab plane, 90° apart.", "Up to 9 eV, the mean ε₂, smoothed by 0.1 eV, has 5 peaks, of which the lowest in energy and the most prominent are 3.7 at 3.1 eV, 4.5 at 3.9 eV, 3.4 at 5.4 eV and 4.0 at 8.6 eV.", "Light of 589 nm lies above the direct gap, so the index there is the real part of a complex one, which we haven't tested and which can change fast with the wavelength. The mean index rises by 0.0714 from 656 to 486 nm, for an Abbe number of 19.7, which doesn't count, since the crystal absorbs at or near those wavelengths.", "Sunlight (AM1.5G) offers 20.8 mA/cm² above the band gap of 1.76 eV, of which a film 500 nm thick on a mirror, with no reflection at its front, absorbs 20.4. With only the radiative loss of a perfect absorber with that gap, a film's efficiency would be 27.4%.", "Spin–orbit coupling, which is left out, narrows the band gap by 0.06 eV, and may move the onsets by as much."]}, "run_times": {"this_property": ["HSE06 single point with band energies (12 atoms, 48 k-points, bands at 1 k-point): 38 s on 32 vCPUs (Intel Xeon).", "r²SCAN+rVV10 single point with independent-particle optics (12 atoms, 48 k-points, 24-point k-mesh for the optics, 126 bands, k·p interpolation between the k-points): 64 s on 4 vCPUs (Intel Xeon).", "r²SCAN+rVV10 single point with independent-particle optics (12 atoms, 48 k-points, 1 k-point for the optics, 21 empty bands): 38 s on 4 vCPUs (Intel Xeon).", "Together these used 27 vCPU-minutes."]}}